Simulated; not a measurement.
{"formula": "UFeGa", "space_group": "P-62m", "property": "orbital make-up of the electronic states", "method": {"name": "r²SCAN, with Löwdin's projections of the states", "program": "our DFT code", "known_error": "In our tests on 61 crystals, our DFT code and VASP agreed within 0.05 eV on a centre and 1 point on a share nine times in ten, but another choice of orbitals often changes a share by 10 to 60% of itself, and typically moves a centre by 0.1 eV, or by 0.3 for an early metal's d and 0.7 for a metal's p."}, "notes": ["Our DFT code projects the states on free atoms' orbitals, made orthogonal by Löwdin's method, and our own script averages over energy, so counts and shares are approximate.", "A shell's centre is the mean energy of the middle 80% of its filled states, over all its element's atoms, and its marks are the means around their 10% and 90% points. Its count includes its share of the bonds, so a formally empty shell has one too.", "Energies are from the Fermi level, and states are counted down to −12 eV, or −17 for U 6d, Ga 4s and Ga 4p. A shell may have gaps between its marks, so its centre is a mean and needn't be a level. Weight in a distant band can pull a mark far out, and the centre too.", "In reality the 5f states of U are much changed by spin–orbit coupling and by correlation, which are left out, so their figures are only a rough guide.", "Densities of states are of both spins, and are converged to about 5%, except beside narrow peaks and in dips. Those at the Fermi level are averaged over about 0.1 eV, so beside a steep edge they take in its tail.", "The rest of the states lies in shells that aren't named, such as most elements' outer s, or in no orbital, as between the atoms. Most metals' empty p shells aren't projected on, so their neighbours' counts and shares take in part of that weight.", "The d shell of U is wide enough to take in part of the neighbours' states, so its weight in the filled states and at the Fermi level can be too high.", "The remaining notes are on the crystal's structure and ground state.", "A real form can lie above another if it is made at high pressure or temperature. DFT can also misrank two forms, as r²SCAN puts rutile above anatase, and hcp Co above bcc.", "r²SCAN puts the magnetic metals Cr, Fe and Co too low in energy beside many of their compounds, so one that has been made can seem unstable, most of all where that element is among its competing phases.", "A partly filled 5f shell has several states in r²SCAN, and a calculation can end in one that is up to 0.1 eV per atom above the lowest, with another gap and another ranking of the magnetic orders. In our tests, r²SCAN's volumes for metals with moments on uranium ran from 4% too small to 7% too large.", "DFT can miss strong correlation in the 5f bands of uranium, so the real states at the Fermi level may be quite different.", "r²SCAN can give a metal moments that are too large, or that the real one lacks, and can choose the wrong order."], "caution": "The crystal's structure or ground state is in some doubt; see the notes after the results.", "structure": {"cell": {"a": 6.574, "c": 4.136}, "sites": [["U", "3f", 0.4301, 0, 0], ["Fe", "1a", 0, 0, 0], ["Fe", "2d", "1/3", "2/3", 0.5], ["Ga", "3g", 0.7661, 0, 0.5]], "relaxed_in": "r²SCAN", "starting_structure": "a calculated one from the Materials Project"}, "values": {"filled_shells": {"U 6d": {"electrons_per_atom": 3.0, "centre_eV": -2.58, "lower_mark_eV": -6.0, "upper_mark_eV": -0.5}, "U 5f": {"electrons_per_atom": 2.9, "centre_eV": -0.74, "lower_mark_eV": -2.1, "upper_mark_eV": -0.2}, "Fe 3d": {"electrons_per_atom": 6.7, "centre_eV": -2.31, "lower_mark_eV": -3.6, "upper_mark_eV": -0.7}, "Ga 4s": {"electrons_per_atom": 1.0, "centre_eV": -6.77, "lower_mark_eV": -9.1, "upper_mark_eV": -2.7}, "Ga 4p": {"electrons_per_atom": 2.1, "centre_eV": -2.82, "lower_mark_eV": -6.4, "upper_mark_eV": -0.6}}, "states_at_the_fermi_level_per_eV_per_atom": 1.17, "mean_states_per_eV_per_atom_in_ranges_from_the_fermi_level": {"−1.5 to 0 eV": 1.33, "−0.3 to 0 eV": 1.23, "0 to 0.3 eV": 1.05, "0 to 1.5 eV": 1.42}, "shares_at_the_fermi_level_percent": {"U 5f": 49, "Fe 3d": 22, "U 6d": 16, "Ga 4p": 8, "Ga 4s": 1, "the rest": 4}, "states_at_the_fermi_level_per_eV_per_atom_of_its_element": {"U 6d": 0.56, "U 5f": 1.73, "Fe 3d": 0.77, "Ga 4s": 0.027, "Ga 4p": 0.29}}, "ground_state": {"method": "r²SCAN", "program": "our DFT code", "energy_above_hull_meV_per_atom": 132, "magnetic_order": "ferrimagnetic"}, "notes_on_the_results": {"notes": ["Within 1.5 eV of the Fermi level the density of states, per eV and atom and averaged over about 0.1 eV, is highest (2.89) at +1.45 eV. Within 1.5 eV of the Fermi level it is lowest (0.86) at −1.40 eV.", "The remaining notes are on the crystal's structure and ground state.", "The crystal lies 132 meV per atom above another structure of this formula, one from Alexandria in space group C2/m.", "The ground state's moments on uranium are the spins alone, without the orbital moments that spin–orbit coupling brings. The real moments on uranium, and their order, may be quite different, and in many such metals they vanish.", "In its magnetic order, a distortion strains the crystal by up to 0.5% and shifts atoms by up to 0.06 Å, which is averaged out in the structure that is given."]}, "run_times": {"this_property": ["Our DFT code, r²SCAN single point with density of states (9 atoms, 324 k-points, 2,304-point k-mesh for the density of states, spin-polarised): 4.0 min on 16 vCPUs (AMD EPYC)."]}}